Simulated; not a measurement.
{"formula": "Ag5AuZn2", "space_group": "Pbam", "property": "optical response and colour of a metal", "method": {"name": "r²SCAN", "program": "dft", "known_error": "In our tests on 21 metals, its reflectance near 633 nm missed the measured one by 4 percentage points in the median, but by 19 to 28 in copper, TiN and AuAl₂, and in an earlier test by 38 in VN."}, "notes": ["The spectrum is that of independent particles, without local fields or spin–orbit coupling. The free electrons' damping isn't calculated, but taken as 0.1 eV. The transitions between bands are smeared by 0.1 eV, and their lifetimes, which would smooth peaks and dips, are left out.", "A reflectance is a flat surface's at normal incidence, and the colour is that of its mirror reflection in daylight. They and ε are means over polarisations. The film is free-standing and has that mean ε, and the sunlight is AM1.5G. The sphere is far smaller than the wavelength, and a value for a range is a mean over photon energy.", "r²SCAN puts the filled d bands of Ag too high, so any transitions from them begin too low, in a true metal by some tenths of an eV.", "The lowest plasmon is taken as the first energy at which ε₁ rises through zero with an ε₂ under 2, or under 5 if that zero is sharp."], "values": {"unscreened_plasma_energy_of_free_electrons_eV": 7.15, "least_unscreened_plasma_energy_over_polarisations_eV": 6.97, "polarisation_of_plasmon_and_onset": "none, as they are those of the mean ε", "lowest_plasmon_eV": null, "interband_onset_eV": null, "reflectance_percent": {"450 nm": 66, "550 nm": 75, "633 nm": 89, "650 nm": 90}, "permittivity_at_633_nm": {"ε1": -16, "ε2": 4.1}, "interband_ε2": {"0.5 eV": 123, "0.75 eV": 40, "1 eV": 17, "1.25 eV": 8.5, "1.5 eV": 5.0, "2 eV": 3.6, "3 eV": 4.6, "5 eV": 3.9}, "plasmonic_quality_−ε1/ε2_at_633_nm": 3.9, "colour_CIELAB": {"L*": 91, "a*": 4, "b*": 9, "C*": 9}, "sunlight_absorbed_by_an_opaque_piece_percent": 15, "daylight_through_a_10_nm_film_percent": 44, "width_of_hyperbolic_range_eV": 0.0, "absorption_of_a_small_sphere_in_water_um2_per_um3": {"400 to 700 nm": 27, "700 to 1350 nm": 0.87}, "mean_interband_ε2_from_800_to_2500_nm": 29}, "structure": {"cell": {"a": 5.729, "b": 11.467, "c": 4.017}, "sites": [["Ag", "2a", 0, 0, 0], ["Ag", "4g", 0.0189, 0.249, 0], ["Ag", "4h", 0.235, 0.8717, 0.5], ["Au", "2c", 0, 0.5, 0], ["Zn", "4h", 0.2326, 0.6209, 0.5]], "relaxed_in": "r²SCAN", "starting_structure": "a calculated one from the Alexandria database"}, "ground_state": {"method": "r²SCAN", "program": "dft", "energy_above_hull_meV_per_atom": 24, "magnetic_order": "none"}, "notes_on_the_results": {"notes": ["The free electrons' plasma energy is 7.15 eV (7.0 along a, 7.1 along b and 7.3 along c). The mean ε₁ first rises through zero at 7.17 eV, but with an ε₂ of 2.5 that is too damped to count as a plasmon. With such a loss a zero counts only if its width is under a fifth of its energy, and this one's width is more than that energy. The mean ε has no plasmon up to 22 eV.", "Up to 8 eV, the mean ε₂ of the transitions between bands has a local peak of 5.8 at 2.4 eV. It is already over 1 at 0.3 eV, the lowest energy that is looked at, so no onset is given.", "The absorption of a small sphere of it in water has no strong, clear peak between 0.5 and 5 eV, but rises to 105 μm² per μm³ by 5 eV. The sphere's plasmon needs ε₁ near −3.5 and a small ε₂.", "From 7.12 eV to 7.20 eV, ε₁ is negative for one polarisation and positive for another. But to count as hyperbolic it has to be larger in size than ε₂ in both, and no such range is 0.05 eV wide. Within that stretch it comes nearest at 7.16 eV, where ε is 0.03 + 2.5i along a, −0.02 + 2.5i along b and −0.01 + 2.5i along c."]}, "run_times": {"this_property": ["r²SCAN single point with independent-particle optics (16 atoms, 240 k-points, 120-point k-mesh for the optics, 220 bands, k·p interpolation between the k-points): 3.6 min on 4 vCPUs (Intel Xeon)."]}}